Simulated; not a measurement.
{"material": "amorphous SiO₂/largely crystalline HfO₂ with an oxide layer of 50% La and 50% Pm", "family": "dipole layers between amorphous silica and largely crystalline hafnia", "design": {"dopant": "La", "codopant": "Pm", "share": 50}, "added_cations_1e14_per_cm2": {"La": 3.63, "Pm": 3.63}, "method": "Learned potentials made this structure. NEP89 quenched the two films, and PET-MAD relaxed them, and then, with every mass set to 25 u, melted the middle of the stack at 5000 K, held it at 3200 K for 4.5 ps, cooled it to 1400 K in 9 ps and then to 100 K, and relaxed it. r²SCAN in our DFT code at 500 eV (PAW, Γ point, dipole correction) then relaxed it for up to 12 steps, towards 0.12 eV/Å. Atoms tagged 0 stayed where the potentials put them, and those tagged 2 moved as one body. The undoped stacks' and crystalline oxides' values were calculated beforehand in our DFT code, with the same PAW files. A threshold shift is the vacuum step of a blank, which is the same stack with a layer of HfO₂, less this stack's. The learned potential is poor for open 4f shells, so it melted La in place of Pm, and only the DFT relaxation tells the two apart. There Pm is trivalent, with its 4f electrons held in the core, so their levels are left out of the gap.", "check_against_measurements": "This method missed its check: for six elements, differences between mean shifts were 0.32 V off, where 0.25 was allowed and predicting no change gives 0.44. That supports a large change's direction, and not its size. The other quantities are unchecked. No measured shift was compared for Pm.", "limits": "There is no silicon channel, gate metal or fixed charge, and the layer was put at the interface by hand. The potentials have no explicit long-range electrostatics. PET-MAD's energies favour large dipoles more than r²SCAN's do, so it probably exaggerates differences between layers. The slab's free faces can set its gap. The melt's height is fixed by an assumed volume for each oxide, which the added thickness mostly repeats.", "note": "This is one small glass. Its step scatters from glass to glass by 0.6 to 1.2 V, depending on the layer, so only the mean of many is a prediction. A state's shares are as our DFT code divides it among the atoms, and another division would give other shares.", "caution": "Some of these results are doubtful; see the notes after them.", "zero_of_the_shifts": "The blank only adds HfO₂ to HfO₂, which should shift nothing, yet its vacuum step lies 0.26 ± 0.05 V from that of the stack with no layer, for an unknown cause. So the zero of these shifts is unsure by about that much, and those from the blank were mostly more negative than the measured ones.", "threshold_shift_of_all_cells_V": {"mean": -0.675, "standard_error": 0.064, "cells": 128, "mean_from_the_stack_with_no_layer": -0.411}, "r2SCAN": {"vacuum_step_hafnia_less_silica_eV": -1.003, "slab_gap_eV": 4.117, "highest_filled_state_shares": {"Si": 0.0, "O": 0.93, "Hf": 0.02, "Pm": 0.02, "La": 0.02}, "lowest_empty_state_shares": {"Si": 0.0, "O": 0.4, "Hf": 0.6, "Pm": 0.0, "La": 0.0}, "threshold_shift_V": -0.264, "largest_force_left_eV_per_angstrom": 0.375, "dopants": {"La": {"effective_coordination_number": 5.21, "oxygen_bond_angstrom": 2.416, "share_of_its_oxygens_on_Si": 0.5, "share_of_its_oxygens_on_Hf": 0.55}, "Pm": {"effective_coordination_number": 5.56, "oxygen_bond_angstrom": 2.365, "share_of_its_oxygens_on_Si": 0.5, "share_of_its_oxygens_on_Hf": 0.4}}, "Si_O_Si_bridges": 42, "oxygens_on_one_Si": 13, "O_O_bonds": 0}, "structure_from_the_learned_potentials": {"cell_angstrom": [10.5, 10.5, 29.0], "elements": "Si O Si O O O O O O Si O O Si O O O Si O O O Si O O O Si O O O O O Si O Si Si Si Si Si Si O O O O O Si Si O O O Si O O Si O Si Si O O Si O Si O O O O Si O O O O O Si O O O O Hf O O O O Hf O O Hf O Hf Hf O O O O O Hf O Hf O Hf O Hf Hf Hf O Hf O Hf O Hf O Hf O O Hf O O Hf O Hf O O O O O O Hf Hf Hf Hf O O O O Hf O O O O O O O O O Hf O O Pm O O Pm O O La O O O Pm La La Pm O La O O O O", "tags": "11010110011110111000000011111010111100011100100100101001100110111001000112222112122212121111211211121212221122211211221112111221122222221111221211111111111111111111", "positions_angstrom": [[7.861, 4.749, 10.622], [9.044, 0.887, 12.334], [9.562, 9.841, 6.297], [8.666, 8.522, 10.09], [8.583, 8.67, 5.689], [9.298, 3.928, 10.625], [0.351, 2.407, 12.09], [3.155, 3.699, 7.852], [9.185, 4.072, 5.592], [4.48, 4.525, 15.914], [2.786, 0.068, 9.918], [10.254, 6.999, 11.341], [7.486, 7.522, 9.47], [2.905, 9.26, 7.585], [3.419, 8.047, 9.918], [6.629, 3.71, 10.018], [2.48, 9.146, 9.199], [1.441, 1.63, 7.288], [7.373, 2.01, 5.772], [2.531, 6.176, 7.302], [7.741, 3.559, 6.223], [5.068, 5.57, 7.582], [2.299, 7.861, 5.361], [6.284, 1.317, 8.043], [0.214, 0.743, 12.482], [1.174, 2.993, 9.587], [4.104, 9.831, 12.115], [3.976, 1.964, 11.46], [5.095, 0.664, 14.196], [8.574, 0.166, 7.314], [5.423, 10.04, 13.061], [7.752, 3.458, 7.879], [4.459, 6.926, 10.443], [7.069, 2.453, 8.995], [3.224, 0.558, 11.422], [7.583, 1.157, 11.702], [7.122, 0.737, 6.787], [2.515, 6.272, 5.684], [0.587, 4.054, 7.308], [3.826, 6.019, 16.117], [6.639, 10.391, 12.025], [3.837, 5.558, 9.703], [2.121, 0.061, 5.384], [1.067, 1.28, 5.719], [0.441, 5.971, 12.418], [4.037, 5.784, 5.208], [10.129, 0.573, 5.384], [0.901, 8.724, 9.542], [3.575, 5.255, 8.136], [0.416, 9.106, 6.809], [7.968, 4.496, 15.446], [7.108, 8.424, 6.388], [7.033, 2.433, 12.532], [5.492, 5.781, 6.021], [1.964, 9.177, 6.259], [5.795, 8.683, 13.907], [5.069, 4.668, 14.386], [1.657, 3.068, 8.024], [7.347, 8.009, 7.947], [0.369, 3.521, 10.894], [8.036, 5.999, 9.601], [6.373, 9.893, 6.228], [4.445, 6.421, 11.964], [1.154, 4.807, 11.51], [10.212, 8.454, 10.635], [0.985, 2.749, 5.01], [1.237, 5.369, 5.136], [7.754, 1.46, 10.099], [6.233, 7.219, 5.755], [6.572, 4.59, 5.695], [0.334, 4.105, 5.707], [9.875, 5.316, 13.418], [9.624, 8.023, 14.622], [2.345, 8.198, 22.17], [0.582, 3.264, 23.985], [4.094, 7.084, 22.457], [5.84, 5.678, 21.971], [0.617, 4.316, 20.098], [4.102, 1.697, 20.302], [7.598, 0.458, 23.922], [5.729, 0.42, 19.759], [4.09, 3.268, 23.983], [0.589, 0.456, 23.928], [4.088, 1.833, 22.458], [3.658, 3.082, 16.085], [0.594, 7.081, 22.463], [9.362, 5.359, 19.786], [7.586, 3.267, 23.981], [9.333, 6.713, 18.201], [7.609, 6.862, 20.324], [0.865, 9.633, 19.747], [7.486, 4.358, 19.616], [9.337, 4.417, 23.558], [7.614, 1.187, 20.266], [5.834, 5.502, 19.914], [2.333, 0.421, 21.973], [9.463, 0.346, 19.882], [2.48, 1.485, 18.212], [10.027, 0.626, 16.272], [2.336, 4.416, 23.558], [2.442, 0.362, 19.895], [5.838, 2.949, 22.163], [0.327, 8.113, 18.516], [4.087, 5.708, 23.924], [0.584, 1.831, 22.456], [4.1, 8.516, 23.985], [0.681, 8.742, 13.843], [0.48, 6.852, 20.32], [5.839, 4.418, 23.552], [7.594, 8.517, 23.983], [5.845, 8.201, 22.162], [7.569, 7.818, 18.377], [0.213, 0.364, 14.144], [9.337, 5.677, 21.977], [2.288, 5.556, 19.799], [2.286, 4.136, 18.236], [9.347, 9.669, 23.554], [9.348, 8.199, 22.17], [9.549, 1.346, 18.147], [1.518, 6.941, 13.173], [7.358, 8.076, 16.38], [0.599, 8.514, 23.99], [5.922, 6.652, 18.305], [4.021, 2.936, 18.302], [0.696, 2.909, 18.466], [7.59, 1.833, 22.452], [5.847, 9.666, 23.553], [8.225, 1.346, 15.697], [6.366, 9.464, 18.531], [5.842, 0.424, 21.971], [7.585, 5.71, 23.93], [7.594, 7.084, 22.457], [4.091, 0.458, 23.926], [2.335, 2.945, 22.173], [9.343, 0.424, 21.967], [2.33, 5.673, 21.975], [0.615, 1.664, 20.256], [4.22, 4.304, 19.78], [2.013, 6.998, 18.325], [3.99, 9.68, 19.679], [0.588, 5.706, 23.935], [2.346, 9.667, 23.558], [2.402, 8.983, 14.722], [9.336, 2.951, 22.165], [4.069, 7.988, 17.979], [0.404, 9.437, 16.924], [4.2, 9.893, 16.605], [6.367, 10.201, 16.078], [5.43, 4.216, 17.252], [4.03, 6.784, 20.311], [8.819, 3.211, 13.883], [1.884, 0.54, 12.364], [8.983, 9.136, 19.064], [5.975, 7.475, 10.095], [7.892, 6.634, 14.564], [3.826, 7.208, 14.081], [7.617, 3.207, 17.468], [5.129, 3.86, 12.187], [7.324, 5.122, 12.086], [2.907, 0.81, 15.459], [0.042, 9.508, 11.894], [0.728, 2.126, 16.312], [5.674, 1.635, 18.134], [9.631, 4.072, 18.119]]}, "structure_after_r2SCAN": {"cell_angstrom": [10.5, 10.5, 29.0], "elements": "Si O Si O O O O O O Si O O Si O O O Si O O O Si O O O Si O O O O O Si O Si Si Si Si Si Si O O O O O Si Si O O O Si O O Si O Si Si O O Si O Si O O O O Si O O O O O Si O O O O Hf O O O O Hf O O Hf O Hf Hf O O O O O Hf O Hf O Hf O Hf Hf Hf O Hf O Hf O Hf O Hf O O Hf O O Hf O Hf O O O O O O Hf Hf Hf Hf O O O O Hf O O O O O O O O O Hf O O Pm O O Pm O O La O O O Pm La La Pm O La O O O O", "tags": "11010110011110111000000011111010111100011100100100101001100110111001000112222112122212121111211211121212221122211211221112111221122222221111221211111111111111111111", "positions_angstrom": [[7.857, 4.753, 10.533], [9.062, 0.652, 12.174], [9.562, 9.841, 6.297], [8.705, 8.457, 10.107], [8.583, 8.67, 5.689], [9.301, 3.976, 10.536], [0.22, 2.311, 11.961], [3.155, 3.699, 7.852], [9.185, 4.072, 5.592], [4.475, 4.554, 15.656], [2.737, 0.136, 9.805], [10.384, 6.886, 11.205], [7.501, 7.512, 9.461], [2.905, 9.26, 7.585], [3.441, 8.075, 9.908], [6.61, 3.686, 9.992], [2.482, 9.158, 9.185], [1.441, 1.63, 7.288], [7.373, 2.01, 5.772], [2.531, 6.176, 7.302], [7.741, 3.559, 6.223], [5.068, 5.57, 7.582], [2.299, 7.861, 5.361], [6.284, 1.317, 8.043], [0.233, 0.608, 12.335], [1.177, 2.988, 9.572], [4.088, 9.89, 11.888], [4.02, 2.04, 11.35], [5.153, 0.665, 13.942], [8.574, 0.166, 7.314], [5.437, 10.063, 12.766], [7.752, 3.458, 7.879], [4.471, 6.929, 10.411], [7.082, 2.449, 8.969], [3.224, 0.655, 11.279], [7.665, 1.154, 11.568], [7.122, 0.737, 6.787], [2.515, 6.272, 5.684], [0.587, 4.054, 7.308], [3.788, 6.017, 15.884], [6.601, 10.452, 11.707], [3.82, 5.575, 9.685], [2.121, 0.061, 5.384], [1.067, 1.28, 5.719], [0.377, 5.897, 12.408], [4.037, 5.784, 5.208], [10.129, 0.573, 5.384], [0.914, 8.706, 9.476], [3.575, 5.255, 8.136], [0.416, 9.106, 6.809], [7.868, 4.254, 15.214], [7.108, 8.424, 6.388], [7.19, 2.446, 12.42], [5.492, 5.781, 6.021], [1.964, 9.177, 6.259], [5.789, 8.695, 13.577], [5.223, 4.749, 14.214], [1.657, 3.068, 8.024], [7.347, 8.009, 7.947], [0.342, 3.5, 10.861], [8.019, 5.975, 9.487], [6.373, 9.893, 6.228], [4.45, 6.371, 11.912], [1.161, 4.704, 11.589], [10.274, 8.37, 10.605], [0.985, 2.749, 5.01], [1.237, 5.369, 5.136], [7.907, 1.504, 9.986], [6.233, 7.219, 5.755], [6.572, 4.59, 5.695], [0.334, 4.105, 5.707], [9.704, 5.192, 13.253], [9.188, 7.856, 13.987], [2.2, 8.125, 21.656], [0.437, 3.192, 23.471], [3.949, 7.011, 21.942], [5.695, 5.605, 21.457], [0.479, 4.262, 19.636], [3.931, 1.624, 19.78], [7.453, 0.385, 23.408], [5.576, 0.312, 19.243], [3.945, 3.196, 23.469], [0.444, 0.383, 23.413], [3.943, 1.76, 21.944], [3.631, 3.124, 15.691], [0.449, 7.008, 21.949], [9.192, 5.279, 19.317], [7.441, 3.194, 23.467], [9.217, 6.604, 17.711], [7.508, 6.782, 19.819], [0.734, 9.563, 19.096], [7.342, 4.244, 19.234], [9.191, 4.344, 23.044], [7.475, 1.074, 19.718], [5.667, 5.362, 19.395], [2.187, 0.348, 21.459], [9.341, 0.209, 19.402], [2.283, 1.388, 17.665], [9.902, 0.489, 15.978], [2.191, 4.343, 23.044], [2.292, 0.293, 19.384], [5.693, 2.876, 21.649], [0.216, 7.946, 17.984], [3.942, 5.635, 23.41], [0.439, 1.758, 21.942], [3.955, 8.444, 23.471], [0.443, 8.618, 13.982], [0.33, 6.813, 19.796], [5.694, 4.345, 23.038], [7.449, 8.444, 23.468], [5.7, 8.128, 21.647], [7.45, 7.702, 17.868], [0.174, 0.286, 13.992], [9.192, 5.604, 21.463], [2.166, 5.48, 19.301], [2.135, 4.061, 17.762], [9.202, 9.596, 23.04], [9.202, 8.126, 21.655], [9.478, 1.31, 17.777], [1.348, 6.806, 13.346], [7.134, 7.819, 15.915], [0.454, 8.441, 23.476], [5.781, 6.592, 17.888], [3.842, 2.853, 17.874], [0.522, 2.876, 18.012], [7.444, 1.76, 21.938], [5.702, 9.593, 23.039], [8.107, 1.022, 15.437], [6.246, 9.342, 18.069], [5.696, 0.351, 21.457], [7.44, 5.637, 23.416], [7.449, 7.011, 21.943], [3.946, 0.385, 23.412], [2.19, 2.872, 21.659], [9.198, 0.351, 21.452], [2.185, 5.6, 21.461], [0.485, 1.565, 19.791], [4.002, 4.218, 19.386], [1.925, 6.935, 17.819], [3.837, 9.606, 19.206], [0.443, 5.633, 23.421], [2.2, 9.594, 23.044], [2.406, 9.082, 14.239], [9.191, 2.878, 21.65], [3.997, 7.895, 17.634], [0.268, 9.079, 16.118], [4.131, 9.621, 16.148], [6.292, 9.937, 15.65], [5.328, 4.187, 17.064], [3.883, 6.715, 19.812], [9.089, 3.014, 13.898], [1.915, 0.674, 12.255], [8.894, 9.14, 18.292], [5.989, 7.477, 10.087], [7.652, 6.297, 14.114], [3.75, 7.306, 13.917], [7.447, 2.98, 17.144], [5.266, 3.819, 12.117], [7.234, 5.213, 11.937], [2.935, 0.697, 15.005], [0.19, 9.393, 11.857], [0.351, 2.196, 15.835], [5.456, 1.492, 17.621], [9.441, 3.994, 17.703]]}, "notes_on_the_results": {"known_limit": "Where our DFT code holds a lanthanide's 4f shell in the core, it uses pslibrary's PAW files with an added f projector. That projector was set by agreement with VASP, so a repeat in VASP isn't wholly independent. "}, "run_times": ["melt and quench of 2 cells with the learned potential PET-MAD, 64 runs (164 atoms): 2,078 to 4,706 s each on 4 vCPUs (AMD EPYC, Intel Xeon).", "r²SCAN relaxation in our DFT code, 128 runs (164 atoms): 149 to 1,070 s each on 16 vCPUs (AMD EPYC, Intel Xeon).", "HSE06 single point in our DFT code, 4 runs (164 atoms): 526 to 915 s each on 16 vCPUs (AMD EPYC, Intel Xeon)."]}